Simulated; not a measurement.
{"formula": "BaAu12Ga6", "space_group": "R-3m", "property": "relaxed structure and formation energy", "method": {"name": "r²SCAN", "program": "dft", "known_error": "On alloys and other crystals with few anions or none in our tests, it missed measured formation enthalpies by 0.05 eV per atom and volumes by 1.5% on average. Its competing phases and elements may have used any of our builds. Put on one zero, their energies agreed within 0.13 meV per atom in nine of ten, but about one magnetic run in fifty ended in another state."}, "notes": ["A learned potential took the relaxation's first steps, and DFT finished it. No distortion of lower symmetry was looked for, except any that an order of spins or orbitals brings, so the crystal may be unstable against one.", "The values with spin–orbit coupling rest on a further run, with no atom moved. All the others leave it out.", "The hull is built from a list of measured and predicted phases of these elements, in the same method. Most of those were relaxed by a learned potential and then loosely by DFT, which in a few left the potential's cell as it was.", "In our tests the cohesive energies of 22 transition metals missed by 0.4 eV per atom on average, and a compound carries its elements' errors in proportion.", "The states at the Fermi level are averaged over about 0.1 eV.", "A label such as Au1 counts that element's sites, in the structure's order.", "The formation energy is relative to bcc Ba, fcc Au and α-Ga.", "Our list of phases has no other structure of this formula, so none was compared."], "structure": {"cell": {"a": 11.678, "c": 9.371}, "sites": [["Ba", "3a", 0, 0, 0], ["Au", "18g", 0.3802, 0, 0.5], ["Au", "18h", 0.0843, 0.9157, 0.3112], ["Ga", "18h", 0.1408, 0.8592, 0.5935]], "relaxed_in": "r²SCAN", "before_relaxation": {"source": "a calculated one from the Alexandria database", "space_group": "R-3m", "cell": {"a": 11.91, "c": 9.322}, "sites": [["Ba", "3a", 0, 0, 0], ["Au", "18g", 0.3817, 0, 0.5], ["Au", "18h", 0.0845, 0.9155, 0.3117], ["Ga", "18h", 0.1402, 0.8598, 0.5881]]}}, "values": {"formation_energy_eV_per_atom": -0.234, "energy_above_hull_meV_per_atom": 79, "cohesive_energy_eV_per_atom": 3.4, "band_gap_eV": 0.0, "states_at_fermi_level_per_eV_per_atom": 0.3, "unenhanced_sommerfeld_coefficient_mJ_per_K2_per_mol_of_atoms": 0.71, "density_g_per_cm3": 13.14, "volume_Å3_per_atom": 19.42, "magnetic_order": "none", "formation_energy_with_spin_orbit_eV_per_atom": -0.237, "band_gap_with_spin_orbit_eV": 0.0, "states_at_fermi_level_with_spin_orbit_per_eV_per_atom": 0.31, "dimensions_of_bonding": 3, "is_polar": false, "nearest_neighbours_Å": {"Au–Ga": 2.59, "Ba–Au": 3.38}, "neighbours": {"Ba": "18 Au (6 at 3.38 and 12 at 3.97 Å) and 6 Ga at 3.95 Å", "Au1": "4 Ga (2 at 2.59 and 2 at 2.70 Å), 7 Au (3 at 2.80 to 2.86 and 4 at 3.26 to 3.56 Å) and 2 Ba at 3.97 Å", "Au2": "4 Ga (2 at 2.64, 1 at 2.88 and 1 at 3.13 Å), 5 Au (2 at 2.86, 2 at 2.95 and 1 at 3.36 Å) and 1 Ba at 3.38 Å", "Ga": "8 Au at 2.59 to 3.13 Å, 2 Ga at 3.34 Å and 1 Ba at 3.95 Å"}, "lowest_mixture_of_other_formulas": [{"formula": "Au3Ga2", "space_group": "Pnma", "share_of_atoms": 0.526, "formation_energy_eV_per_atom": -0.187, "structure_is_from": "Alexandria"}, {"formula": "BaAu5Ga2", "space_group": "Pnma", "share_of_atoms": 0.421, "formation_energy_eV_per_atom": -0.511, "structure_is_by_analogy": true}, {"formula": "Au", "share_of_atoms": 0.053}], "energy_above_that_mixture_meV_per_atom": 79}, "notes_on_the_results": {"notes": ["No lower state came from starting with parallel spins."]}, "run_times": {"relaxation_and_ground_state": ["The learned potential PET-MAD, first guess at the structure, which DFT may not use (19 atoms): 11 s on 4 vCPUs (AMD EPYC).", "r²SCAN single point, 2 runs (19 atoms): 21 s (100 k-points, light settings) and 25 s (3×3×3 k-mesh, spin-polarised) on 4 vCPUs (Intel Xeon).", "r²SCAN single point, 3 runs (19 atoms): from 14 s (100 k-points, spin-polarised, light settings) to 29 s (275 k-points) on 16 vCPUs (Intel Xeon), summing to 59 s.", "r²SCAN relaxation (19 atoms, 5×5×5 k-mesh, 6 steps): 23 s on 16 vCPUs (Intel Xeon).", "r²SCAN single point with band energies (19 atoms, 175 k-points, bands at 103 k-points): 34 s on 16 vCPUs (Intel Xeon).", "r²SCAN single point with density of states (19 atoms, 4×4×4 k-mesh, 8×8×8 k-mesh for the density of states): 27 s on 16 vCPUs (Intel Xeon).", "r²SCAN+SOC single point with density of states (19 atoms, 4×4×4 k-mesh, 8×8×8 k-mesh for the density of states): 98 s on 16 vCPUs (Intel Xeon).", "Together these used 68 vCPU-minutes."]}}